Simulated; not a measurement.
{"formula": "Ba2FeO4", "space_group": "I4/mmm", "property": "band gap", "method": {"name": "HSE06, without phonons or spin–orbit coupling", "program": "dft", "known_error": "In our tests HSE06 and r²SCAN disagreed on which magnets are half-metals, as on Co₂MnSi and Co₂FeSi, and we have no test of one spin's gap against measurement."}, "notes": ["HSE06 exaggerates a metal's splitting of the spins, and can make a half-metal of one that really has no such gap, or no moments.", "The calculation keeps the crystal's symmetry, so it could miss a gap that needs orbitals or charges to order, or atoms to pair.", "The remaining notes are on the crystal's structure and ground state.", "r²SCAN+U can choose the wrong magnetic order, or give one to a crystal that really has none."], "caution": "The crystal's structure or ground state is in some doubt; see the notes after the results.", "structure": {"cell": {"a": 4.017, "c": 13.054}, "sites": [["Ba", "4e", 0, 0, 0.3578], ["Fe", "2a", 0, 0, 0], ["O", "4c", 0, 0.5, 0], ["O", "4e", 0, 0, 0.1467]], "relaxed_in": "r²SCAN+U (U = 2.5 eV on Fe)", "starting_structure": "a calculated one from the Alexandria database"}, "values": {"band_gap_eV": 0.0, "gap_of_one_spin_eV": 2.3, "sizes_of_the_largest_moments_within_atomic_spheres_μB": {"Fe": 3.52}}, "ground_state": {"method": "r²SCAN+U", "program": "dft", "energy_above_hull_meV_per_atom": 9, "band_gap_eV": 0.0, "magnetic_order": "ferromagnetic", "kind_of_order_is_decided_in_this_method": false}, "notes_on_the_results": {"notes": ["It is a half-metal in HSE06: the minority spin has a gap of 2.30 eV, with the Fermi level about 1.2 eV above the gap's lower edge.", "In r²SCAN+U it is a half-metal too.", "The remaining notes are on the crystal's structure and ground state.", "The crystal lies 9 meV per atom above another structure of this formula, one from our own calculations in space group Cmce.", "The magnetic order is undecided, since the lowest states are too close to rank with confidence.", "The Fe ions lie on a symmetry axis and, by a rough count from the net moment, may have their d level partly filled, and no run started from a Jahn–Teller distortion that alternates from ion to ion. So r²SCAN+U could have missed a gap that needs such a distortion, or an order of the orbitals or charges.", "The crystal comes out as a metal with its U, which suits insulators: a U favours moments, and an order of charges or orbitals that would open a gap can be missed."]}, "run_times": {"this_property": ["HSE06 single point with band energies, 2 runs (7 atoms, 147 k-points, bands at 6 k-points, spin-polarised): 30 to 35 s each on 16 vCPUs (AMD EPYC).", "PBEsol+U single point, 2 runs (7 atoms, 32 k-points, spin-polarised): 5 to 7 s each on 4 vCPUs (AMD EPYC).", "PBEsol+U search for the lowest filling of the orbitals (7 atoms, 32 k-points, spin-polarised, light settings): 4 s on 4 vCPUs (AMD EPYC).", "Together these used 18 vCPU-minutes."]}}